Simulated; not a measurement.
{"subject": "Diffusion of one Ni adatom on Si(111), with one Cl on each top Si atom", "series": ["Adatoms on Si(111), with one Cl on each top Si atom, in which the adatom changes"], "substrate": "The cell has Cl₉H₉Si₅₄ and one adatom, in 11.53 × 11.53 Å at 120°, and is 26.1 Å high. The slab was cut from the bulk crystal, with 3 bilayers and an H-capped back. The lowest bilayer and its H are held. Its lattice constants are r²SCAN+rVV10's. The clean slab was relaxed in each semilocal method, also from one random shake, which found nothing lower by over 0.02 eV.", "method": {"r²SCAN+rVV10": "Plane-wave PAW in the DFT code, with a cutoff of 510 eV (the middle of a smooth one), 2 × 2 k-points centred on Γ, Gaussian smearing of 0.01 eV extrapolated to zero, and a dipole correction. Spin is collinear, with a free moment. Each site and saddle is converged to 0.03 eV/Å on DFT's own forces, and each saddle's DFT curvature along its path is negative or nearly zero, unless a doubt says otherwise. Forces had an SCF tolerance of 1e-6 eV an atom, which is looser than the default. Each energy had the default, and the program's search for lower electronic states.", "rev-vdW-DF2": "Converged in the same way in the same cell, with a cutoff of 510 eV. Its points began at r²SCAN+rVV10's, and it had no search of its own for other sites or paths.", "PBEsol": "Converged in the same way in the same cell, with a cutoff of 510 eV. Its points began at r²SCAN+rVV10's, and it had no search of its own for other sites or paths.", "HSE06+D3(BJ)": "Single points on r²SCAN+rVV10's structures, at 510 eV, with the search for lower electronic states. D3 has its published weights, under which its coefficients can jump along a path, so the barriers are HSE06's without it. Only each route's highest saddle was repeated.", "search": "The learned potential PET-OMat-S v1.0.0, corrected to this case's 30 r²SCAN+rVV10 points, proposed the structures. From 8 unlike places it found 2 sites and traced 3 paths between sites. Exchange with the surface's atoms isn't covered. Every energy here is DFT's, but which sites a saddle joins, and the stability of each point in other directions, rest on that corrected potential. Two uncorrected potentials also relaxed starts on and between the surface's caps. DFT tried 2 proposals of theirs, which gave no site under the lowest until then. Further rounds let routes stop at minima beneath the surface that lie above the lowest site, but DFT converged no lower route, so the sites and routes are the earlier rounds'.", "left_out": "The energies have no zero-point or thermal part, and no spin–orbit coupling. The cell is neutral, and the surface has no defects but those named."}, "known_errors": ["Against 87 measured barriers on flat faces, mostly of metals, r²SCAN+rVV10's median error is 26% (0.08 eV), more often too high than too low, which misses our mark of 20%. Between cases that share an adatom or a substrate and differ by over 0.1 eV, it has the right order in 169 of 186 pairs, with a mean error of 47% of the mean difference. The measurements have errors too, and those of different laboratories sometimes differ severalfold. Only 9 of them aren't on metals (Ge(001), Si(001), TiO2(110), graphene), and there the median error is 31% (0.09 eV), or 26% in PBEsol.", "Against 26 measured adsorption energies of metal atoms, nearly all on metals, r²SCAN+rVV10's median error is 26% (0.53 eV; always guessing the measured median gives 15%), and it binds too strongly in 21. That misses our mark of 10%.", "A harder search from other starts, begun on another potential, was made for 19 random cases of this sort (4 slower ones, on the less symmetric faces above all, had not ended, and may do worse). It changed 1 of 18 barriers by over 0.03 eV (+0.12 eV), and 3 more had a value in only one of the searches. Rearranged structures are only met by chance, and it met one over 0.1 eV below the usual search's lowest in 4 of those cases. In one its lowest site was 0.1 eV (3%) lower.", "Thicker or wider slabs of this sort weren't tried with an adatom."], "meanings": "An adsorption energy is from the clean slab and the free atom, and is negative where the atom binds. A barrier for hopping is the highest saddle on the lowest route that was found from the adatom's lowest site to a copy of it, less that site's energy. A structure counts as rearranged, and not as a site, if an atom of the slab has left its place, or if the adatom lies over 2 Å below where it would touch the slab from above (by covalent radii). The capping Cl isn't counted in that height, so a site may lie between the caps or under them. At a site no such Cl has come off the slab.", "doubts": ["Some of these results are doubtful; see the notes after them."], "energies_eV": {"adsorption energy": {"r²SCAN+rVV10": -4.033, "rev-vdW-DF2": -4.051, "PBEsol": -4.942, "HSE06+D3(BJ)": -3.168}, "adsorption energy in the rearranged structure": {"r²SCAN+rVV10": -4.069}}, "not_found": ["The barrier for hopping in the easiest direction isn't given in r²SCAN+rVV10, rev-vdW-DF2, PBEsol and HSE06, as r²SCAN+rVV10's lowest route climbs out of the top bilayer, in which the atom lies. That route's top lies 0.86, 0.77, 0.83 and 0.81 eV above the site."], "agreement_between_methods": ["The adsorption energy spans 1.774 eV among these 4 methods, or 44% of their mean size.", "They agree on the sign of each energy that more than one of them gives."], "sites_and_saddles_in_r²SCAN+rVV10": {"lowest site": {"nearest_neighbours_A": "3 Si at 2.29, 3 Si at 2.32", "height_over_the_clean_slab's_outermost_atom_A": -2.61, "most_displaced_atom_of_the_slab": "Cl, by 0.10 Å", "adatom's_Bader_charge_e": -0.27, "adatom's_Hirshfeld_moment_muB": 0.0, "highest_filled_and_lowest_empty_level_at_the_sampled_k_points_from_the_vacuum_eV": {"r²SCAN+rVV10": [-5.57, -4.77], "HSE06+D3(BJ)": [-5.88, -4.61]}, "atoms_around_the_adatom_A": "Ni 0.00 0.00 0.00; Si 0.00 2.28 -0.22; Si 1.97 -1.14 -0.22; Si -1.97 -1.14 -0.22; Si -1.95 1.12 0.58; Si 0.00 -2.25 0.59; Si 1.95 1.12 0.59; Si 0.00 0.00 -3.35; Si 0.00 2.23 -2.58; Si 1.93 -1.12 -2.58; Si -1.93 -1.12 -2.58; Cl -2.00 1.16 2.65; Cl 0.00 -2.31 2.65; Cl 2.00 1.16 2.65"}, "saddle of the hop, whose barrier isn't given": {"nearest_neighbours_A": "2 Si at 2.24, 1 Si at 2.30, 1 Cl at 2.43, 1 Cl at 2.44", "height_over_the_clean_slab's_outermost_atom_A": -1.34, "most_displaced_atom_of_the_slab": "Cl, by 0.12 Å", "adatom's_Hirshfeld_moment_muB": 0.0, "highest_filled_and_lowest_empty_level_at_the_sampled_k_points_from_the_vacuum_eV": {"r²SCAN+rVV10": [-5.46, -4.71], "HSE06+D3(BJ)": [-5.89, -4.6]}, "adatom's_rough_share_of_the_motion_along_the_path": 0.9, "atoms_around_the_adatom_A": "Ni 0.00 0.00 0.00; Si 1.55 1.41 -0.79; Si -0.44 -2.05 -0.79; Si 1.51 -0.87 -1.50; Cl 1.42 1.43 1.36; Cl -0.52 -1.96 1.36; Si -2.26 1.31 -0.71; Si -2.34 -0.91 -1.50; Si -0.38 2.48 -1.50; Cl -2.32 1.34 1.37; Si 3.42 -1.97 -0.73; Cl 3.39 -1.96 1.34"}, "other site 1": {"energy_over_the_lowest_site_eV": 0.632, "nearest_neighbours_A": "1 Si at 2.18, 2 Si at 2.24, 2 Cl at 2.27", "height_over_the_clean_slab's_outermost_atom_A": -0.95, "most_displaced_atom_of_the_slab": "Cl, by 0.16 Å", "adatom's_Hirshfeld_moment_muB": 0.0, "highest_filled_and_lowest_empty_level_at_the_sampled_k_points_from_the_vacuum_eV": {"r²SCAN+rVV10": [-5.37, -4.65]}, "atoms_around_the_adatom_A": "Ni 0.00 0.00 0.00; Si -0.86 -0.50 -1.94; Si -0.76 1.77 -1.14; Si 1.15 -1.54 -1.14; Cl -0.69 1.88 1.06; Cl 1.29 -1.54 1.06; Cl -2.64 -1.52 0.92; Si -2.75 -1.59 -1.15; Si 1.15 2.89 -1.89; Si 3.07 -0.45 -1.89; Cl 3.08 1.78 0.95; Si 3.06 1.77 -1.12"}, "rearranged structure": {"energy_over_the_lowest_site_eV": -0.036, "place": "beneath the surface", "nearest_neighbours_A": "2 Si at 2.28, 1 Si at 2.29, 3 Si at 2.36", "height_over_the_clean_slab's_outermost_atom_A": -5.24, "most_displaced_atom_of_the_slab": "Si, by 0.08 Å", "adatom's_Bader_charge_e": -0.26, "adatom's_Hirshfeld_moment_muB": 0.0, "highest_filled_and_lowest_empty_level_at_the_sampled_k_points_from_the_vacuum_eV": {"r²SCAN+rVV10": [-5.7, -4.92]}, "atoms_around_the_adatom_A": "Ni 0.00 0.00 0.00; Si -1.98 1.14 0.09; Si 0.00 -2.28 0.09; Si 1.98 1.14 0.09; Si -1.94 -1.12 -0.74; Si 1.94 -1.12 -0.74; Si 0.00 2.24 -0.74; Si 0.00 0.00 3.18; Si 0.00 -2.23 2.45; Si -1.93 1.12 2.45; Si 1.94 1.12 2.45; Si -1.92 -1.11 -3.08; Si 1.92 -1.11 -3.08; Si 0.00 2.22 -3.08; Si 0.00 0.00 -3.86"}}, "clean_surface": {"band_edges_on_a_Γ_centred_3x3_mesh_from_the_vacuum_eV": {"r²SCAN+rVV10": [-5.93, -4.74], "HSE06+D3(BJ)": [-6.26, -4.64]}, "the_same_at_the_k_points_of_the_adatom's_runs,_which_can_miss_the_edges": {"r²SCAN+rVV10": [-5.93, -4.74], "HSE06+D3(BJ)": [-6.26, -4.64]}}, "free_atom": {"moment_muB": {"r²SCAN+rVV10": 2.0, "rev-vdW-DF2": 2.0, "PBEsol": 2.0, "HSE06+D3(BJ)": 2.0}}, "notes_on_the_results": {"doubts": ["The search met a structure in which the atom has gone beneath the surface, or displaced or reacted with its atoms, and which is 0.04 eV lower in r²SCAN+rVV10. So any barriers are those of a metastable adatom, and the barrier to that structure, which wasn't calculated, may be lower.", "In r²SCAN+rVV10 a path between sites that is lower than the hop leads down into a rearranged structure, on the corrected potential. It wasn't counted as a hop, so the atom may well sink or react before it hops, and no rates are given.", "At the lowest site the atom lies within the top layers, with six or more of their atoms around it, so it is no ordinary adatom.", "For the free atom, the program warned in rev-vdW-DF2 that it couldn't confirm the electronic state as the lowest."]}, "run_times": ["r²SCAN+rVV10 relaxation of a clean slab (72 atoms): 63 s on 16 vCPUs (AMD EPYC).", "search for sites and paths on the learned potential PET-OMat-S v1.0.0 (73 atoms): 139 s on 8 vCPUs (AMD EPYC).", "r²SCAN+rVV10 single points that steer the search in the DFT code, 8 runs (73 atoms): 50 to 309 s each on 16 vCPUs (AMD EPYC, Intel Xeon).", "search for sites and paths on the learned potential PET-OMat-S v1.0.0, corrected to the DFT points so far, 6 runs (73 atoms): 119 to 342 s each on 8 vCPUs (AMD EPYC, Intel Xeon).", "r²SCAN+rVV10 points that settle a minimum, and its search for lower states, in the DFT code, 4 runs (73 atoms): 162 to 207 s each on 16 vCPUs (AMD EPYC, Intel Xeon).", "r²SCAN+rVV10 points that settle a saddle, and its search for lower states, in the DFT code, 4 runs (73 atoms): 154 to 220 s each on 16 vCPUs (AMD EPYC, Intel Xeon).", "search for sites between the caps, on the learned potential PET-OMat-S v1.0.0 (73 atoms): 36 s on 16 vCPUs (Intel Xeon).", "search for sites between the caps, on the learned potential PET-MAD-S v1.6.0 (73 atoms): 42 s on 16 vCPUs (Intel Xeon).", "r²SCAN+rVV10 single point of a clean slab, with the search for lower states, in the DFT code (72 atoms): 93 s on 16 vCPUs (AMD EPYC).", "r²SCAN+rVV10 states of a free atom in the DFT code (1 atoms): 150 s on 8 vCPUs (AMD EPYC).", "r²SCAN+rVV10 single point of a clean slab, for its band edges, in the DFT code (72 atoms): 9 s on one H200.", "r²SCAN+rVV10 single points for the adatom's vibrations in the DFT code, 2 runs (73 atoms): 100 to 202 s each on 16 vCPUs (AMD EPYC, Intel Xeon).", "rev-vdW-DF2 relaxation of a clean slab, 2 runs (72 atoms): 29 to 135 s each on 16 vCPUs (AMD EPYC).", "rev-vdW-DF2 single point of a clean slab, with the search for lower states, in the DFT code (72 atoms): 70 s on 16 vCPUs (AMD EPYC).", "rev-vdW-DF2 states of a free atom in the DFT code (1 atoms): 324 s on 8 vCPUs (AMD EPYC).", "rev-vdW-DF2 points that settle a minimum, and its search for lower states, in the DFT code (73 atoms): 170 s on 16 vCPUs (Intel Xeon).", "rev-vdW-DF2 points that settle a saddle, and its search for lower states, in the DFT code, 2 runs (73 atoms): 196 to 298 s each on 16 vCPUs (AMD EPYC).", "PBEsol relaxation of a clean slab, 2 runs (72 atoms): 15 to 85 s each on 16 vCPUs (AMD EPYC).", "PBEsol single point of a clean slab, with the search for lower states, in the DFT code (72 atoms): 77 s on 16 vCPUs (AMD EPYC).", "PBEsol states of a free atom in the DFT code (1 atoms): 27 s on 8 vCPUs (AMD EPYC).", "PBEsol points that settle a minimum, and its search for lower states, in the DFT code (73 atoms): 214 s on 16 vCPUs (Intel Xeon).", "PBEsol points that settle a saddle, and its search for lower states, in the DFT code, 2 runs (73 atoms): 126 to 433 s each on 16 vCPUs (AMD EPYC, Intel Xeon).", "HSE06+D3(BJ) single point of a clean slab, with the search for lower states, in the DFT code (72 atoms): 25 s on one H200.", "HSE06+D3(BJ) states of a free atom in the DFT code (1 atoms): 253 s on 8 vCPUs (AMD EPYC).", "HSE06+D3(BJ) single point of a clean slab, for its band edges, in the DFT code (72 atoms): 11 s on one H200.", "HSE06+D3(BJ) single points, with the search for lower states, in the DFT code (73 atoms): 968 s on 32 vCPUs (AMD EPYC 9755)."]}